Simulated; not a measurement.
{"property": "XPS core-level shifts at a defect", "host": "quartz-type GeO₂", "formula": "GeO2", "space_group": "P3_121", "defect": "a vacancy of Ge", "symbol": "v_Ge(-4)", "charge": -4, "series": ["Core-level shifts of the host's atoms around native defects in quartz-type GeO₂"], "method": "Every value is calculated by DFT, and not measured, in the plane-wave PAW program VASP 6.6.1. The cell has 126 sites, on a lattice from r²SCAN in our DFT code, with one mean-value k-point, a cutoff of 410 eV, a finer grid for the density than usual and the PAW files Ge_d_GW and O. The start is the lowest state of this charge in an earlier search of many sites, shapes and spins, in r²SCAN and HSE06. Its relaxation is in the meta-GGA r²SCAN, as a closed shell. That state's bonds, charges and core levels are used to choose at most three atoms, within 5.5 Å of the defect. On that structure, r²SCAN, the screened hybrid HSE06 and the GGA PBEsol give each one's binding energy as the difference of two total energies (ΔSCF), without and with a whole core hole. Its electron leaves the cell, the valence electrons relax, and the atoms and the other core electrons are held. The hole has no spin, and there is no spin–orbit coupling. Such an energy holds a constant of the PAW file, so only its shift is given, from a reference in the same supercell. Our own code aligns each cell with the perfect one by its far atoms' core levels, and takes out the potential of a charged defect's images, as Kumagai and Oba's point charges (Phys. Rev. B 89, 195205) in the crystal's calculated static permittivity. Bader charges are from critic2, with the smooth valence density summed in the whole density's basins, so they can differ from all-electron ones. The warm-ups start from neutral atoms' density, which in a charged cell draws a harmless warning from VASP's mixer (BRMIX).", "definitions": "A positive shift is to a higher binding energy. It's that between two peaks of one sample, with one Fermi level, in the limit of few defects. A defect that moves the Fermi level also moves all the peaks together, which isn't counted. A charged defect's own potential is counted, with no screening by free carriers or by a nearby defect of the other sign. The initial-state part is from the Kohn–Sham core level in the ground state, and the screening part is the rest, which is negative where the electrons screen the hole better than at the reference. The final state is the one that an SCF with a closed shell reached, and there are no satellites, widths or intensities. Few atoms lie beside a dilute defect, so a shift doesn't show that its peak could be seen. A small v is a vacancy.", "lab_check": "This method missed its lab check, whose mark was a mean miss of 25%. On 36 shifts of a host's atom with one or two known bonds changed, r²SCAN's mean miss was 0.63 eV, or 56% of the measured shifts' mean size (59% in HSE06 and 52% in PBEsol). Of the 34 that were measured at 0.3 eV or more, it gave 33 the right sign and 1 almost no shift, but it gave the smaller shift of Si–H in silicon the wrong sign. All are lines of O, C, Si, Ge or As, so no metal's line was checked, and none was measured at a lone defect in a bulk crystal. They are of the same bond at a surface, at an interface or in a film, where its strain, screening and charge differ. Our shift was too large in 13 of the 14 where our defect was charged (mostly O–H), and too small in 15 of the 22 where it was neutral. On 6 shifts between two forms of a guest, mostly in heavily doped or implanted samples, r²SCAN's mean miss was 2.55 eV (89%), with every sign right. Most of that miss is from two shifts in SiO₂ between forms of opposite charge, which it made about 2.5 times too large.", "known_error": "In our tests in r²SCAN, a cell about twice as large moved 35 shifts at 16 charged defects by a mean 0.02 eV (1.5% of their mean size) and at most 0.08, and 12 shifts at 6 neutral ones by a mean 0.04 eV (6%) and at most 0.15, at a deep defect in silicon. A cutoff of 600 eV with harder PAW files for the light elements moved 20 shifts by a mean 0.01 eV (0.7%). Like atoms' core levels in the perfect cells differ by up to 0.04 eV, and mostly by under 0.01, so a shift of under 0.1 eV means little. Searching 61 defects again, with three times the random moves, found a lower state at 7 of their 183 stable charges (4%).", "notes": ["In r²SCAN the core levels of the atoms far from v_Ge(-4) scatter by 0.15 eV, so its alignment is less sure, and any error in that moves all its shifts alike."], "lines": [{"line": "Ge 2p", "atom": "Ge6", "which": "the Ge whose bonds the defect changes most, or one of several such, which is on or near a site of its own, 1.9 Å from the nearest part of the defect", "neighbours_in_r²SCAN": "5 O at 1.78 to 1.92 Å and 1 Ge at 2.69 Å", "Bader_charge_in_r²SCAN_e": 2.49, "against": "the line of Ge in the perfect crystal", "shift_eV": {"r²SCAN": -2.43, "HSE06": -2.45, "PBEsol": -2.43}, "agreement_between_methods": "The three methods agree on the sign. They span 0.02 eV, or 1% of their mean size.", "parts_in_r²SCAN_eV": {"initial_state": -2.34, "screening": -0.09}, "alignment_and_images_included_in_r²SCAN_eV": -1.87, "reference_sites_in_r²SCAN": [{"neighbours": "4 O at 1.75 to 1.76 Å", "Bader_charge_e": 2.52}]}, {"line": "O 1s", "atom": "O2", "which": "of the O at and around the defect, the one with the largest initial-state shift, which is part of the defect itself, on no site of O's own or sharing one", "neighbours_in_r²SCAN": "2 Ge at 1.75 to 1.92 Å", "Bader_charge_in_r²SCAN_e": -1.24, "against": "the line of O in the perfect crystal", "shift_eV": {"r²SCAN": -3.37, "HSE06": -3.4, "PBEsol": -3.31}, "agreement_between_methods": "The three methods agree on the sign. They span 0.09 eV, or 3% of their mean size.", "parts_in_r²SCAN_eV": {"initial_state": -3.14, "screening": -0.23}, "alignment_and_images_included_in_r²SCAN_eV": -2.03, "reference_sites_in_r²SCAN": [{"neighbours": "2 Ge at 1.75 to 1.76 Å", "Bader_charge_e": -1.26}]}], "structure_in_r²SCAN": {"shape": "One O lies between the sites, with 2 Ge at 1.76 to 1.88 Å. One O lies between the sites, with 2 Ge at 1.75 to 1.92 Å. A 2-fold site of O is empty, 1.29 Å from the O and 3.79 Å from the O. A 4-fold site of Ge is empty, 3.00 Å from the O and 2.88 Å from the O. A 2-fold site of O is empty, 3.90 Å from the O and 1.21 Å from the O. Those two atoms are 4.79 Å apart. Of the host's other atoms, these have drawn together: Ge–O from 3.42 to 1.99 Å and Ge–O from 3.42 to 1.97 Å.", "largest_force_eV_per_Å": 0.03, "triplet_above_the_closed_shell_at_this_structure_and_k_point_eV": 3.73, "nearest_and_most_shifted_atoms": {"columns": "atom, x, y and z (Å from the defect's middle), Bader charge (e), and initial-state shift (eV; Ge 2p and O 1s) from its own site in the perfect crystal, or for one of the defect's own atoms from its reference", "rows": ["O1 2.384 -0.624 -0.452 -1.23 -2.99", "O2 -1.745 1.660 0.355 -1.24 -3.14", "Ge3 -2.329 1.286 1.960 +2.42 -2.37", "Ge4 2.369 -1.463 -1.996 +2.42 -2.38", "Ge5 4.218 -0.908 -0.122 +2.49 -2.21", "Ge6 -2.878 3.196 0.148 +2.49 -2.34", "O7 -1.258 -1.981 1.948 -1.24 -2.92", "O8 -1.149 -2.143 -1.887 -1.23 -2.98", "O9 4.076 -1.867 -1.756 -1.27 -2.67", "O10 -3.472 2.647 1.824 -1.27 -2.60", "O11 4.187 0.641 0.863 -1.24 -2.44", "O12 -1.496 3.981 -0.729 -1.24 -2.36", "O13 -3.133 -0.217 2.308 -1.24 -2.15", "O14 1.351 -2.860 -2.216 -1.25 -2.15", "O15 -3.900 2.599 -1.180 -1.28 -2.38", "Ge16 -0.586 3.026 -1.865 +2.49 -1.93", "O17 -3.613 -0.812 4.837 -1.26 -2.57", "O18 1.090 -3.524 -4.803 -1.27 -2.50"]}, "primitive_cell_Å": ["4.9873 0.0000 0.0000", "-2.4936 4.3191 0.0000", "0.0000 0.0000 5.6746"], "supercell_matrix": [[0, 1, -2], [2, -1, 0], [-3, -2, 0]], "nearest_image_Å": 12.4}, "run_times": ["r²SCAN relaxation in VASP, with core levels and a triplet's single point (125 atoms): 1,981 s on 16 vCPUs (Intel Xeon).", "r²SCAN relaxation of the perfect cell in VASP, with core levels (126 atoms): 855 s on 16 vCPUs (AMD EPYC).", "r²SCAN single point in VASP, and its Bader charges in critic2, 2 runs (125 to 126 atoms): 512 to 611 s each on 16 vCPUs (AMD EPYC).", "r²SCAN single points without a core hole and with each, in VASP, from a semilocal warm-up, 3 runs (125 to 126 atoms): 599 to 1,004 s each on 16 vCPUs (AMD EPYC).", "HSE06 single point without a core hole, in VASP, from a semilocal warm-up, 2 runs (125 to 126 atoms): 1,313 to 1,327 s each on 16 vCPUs (AMD EPYC, Intel Xeon).", "HSE06 single point with a core hole, in VASP, from a semilocal warm-up, 4 runs (125 to 126 atoms): 1,078 to 1,567 s each on 16 vCPUs (AMD EPYC, Intel Xeon).", "PBEsol single points without a core hole and with each, in VASP, from a semilocal warm-up, 3 runs (125 to 126 atoms): 282 to 406 s each on 16 vCPUs (AMD EPYC).", "PBEsol single point without a core hole, in VASP, from a semilocal warm-up (126 atoms): 123 s on 16 vCPUs (AMD EPYC)."]}